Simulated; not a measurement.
{"formula": "Zr4Co7Si6", "space_group": "Im-3m", "property": "magnetic moments under pressure", "method": {"name": "r²SCAN, from cells of slightly less and more volume with the shape and atoms relaxed, at 0 K", "program": "dft", "known_error": "In our tests of r²SCAN on three strongly magnetic metals, the net moment's fall with pressure was within 12% of the measured one in two of them, but three times too small in YFe₂, and in 29 crystals whose d ln m/d ln V was 1 or more, another meta-GGA found no magnetic order in half, and typically differed by a factor of two in the rest."}, "notes": ["The remaining notes are on the crystal's structure and ground state.", "r²SCAN puts the magnetic metals Cr, Fe and Co too low in energy beside many of their compounds, so one that has been made can seem unstable, most of all where that element is among its competing phases."], "caution": "The crystal's structure or ground state is in some doubt; see the notes after the results.", "structure": {"cell": {"a": 7.695}, "sites": [["Zr", "8c", 0.25, 0.25, 0.25], ["Co", "2a", 0, 0, 0], ["Co", "12d", 0.25, 0, 0.5], ["Si", "12e", 0.3273, 0, 0]], "relaxed_in": "r²SCAN", "starting_structure": "a calculated one from the Open Quantum Materials Database"}, "values": {"log_moment_slope_with_log_volume": 4.44, "hydrostatic_bulk_modulus_GPa": 189}, "ground_state": {"method": "r²SCAN", "program": "dft", "energy_above_hull_meV_per_atom": 22, "magnetic_order": "ferromagnetic"}, "notes_on_the_results": {"notes": ["With 2% less and more volume (steps of 0.02 in ln V), and the shape and atoms relaxed, in the same magnetic order, the pressure changes by +3.95 and −3.59 GPa, which is a bulk modulus of 189 GPa.", "The integral of the spin density's size, which is 0.08 μB per atom, changes by −8.38% when squeezed and by +9.38% when stretched, so d ln m/d ln V is 4.44. The net moment changes by −0.042 and +0.034 μB per formula unit.", "The remaining notes are on the crystal's structure and ground state.", "DFT often gives a metal weak moments that the real one lacks, so this one's may not be real."]}, "run_times": {"this_property": ["r²SCAN relaxation in a fixed cell, 3 runs (17 atoms, 8×8×8 k-mesh, spin-polarised): from 13 s (1 step) to 25 s (3 steps) on 16 vCPUs (AMD EPYC), summing to 60 s."]}}